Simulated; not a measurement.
{"formula": "LuCo3B2", "space_group": "P6/mmm", "property": "orbital make-up of the electronic states", "method": {"name": "r²SCAN, with Löwdin's projections of the states", "program": "our DFT code", "known_error": "In our tests on 61 crystals, our DFT code and VASP agreed within 0.05 eV on a centre and 1 point on a share nine times in ten, but another choice of orbitals often changes a share by 10 to 60% of itself, and typically moves a centre by 0.1 eV, or by 0.3 for an early metal's d and 0.7 for a metal's p."}, "notes": ["Our DFT code projects the states on free atoms' orbitals, made orthogonal by Löwdin's method, and our own script averages over energy, so counts and shares are approximate.", "A shell's centre is the mean energy of the middle 80% of its filled states, over all its element's atoms, and its marks are the means around their 10% and 90% points. Its count includes its share of the bonds, so a formally empty shell has one too.", "Energies are from the Fermi level, and states are counted down to −12 eV, or −17 for Lu 5d and B 2p. A shell may have gaps between its marks, so its centre is a mean and needn't be a level. Weight in a distant band can pull a mark far out, and the centre too.", "Densities of states are of both spins, and are converged to about 5%, except beside narrow peaks and in dips. Those at the Fermi level are averaged over about 0.1 eV, so beside a steep edge they take in its tail.", "The rest of the states lies in shells that aren't named, such as most elements' outer s, or in no orbital, as between the atoms. Most metals' empty p shells aren't projected on, so their neighbours' counts and shares take in part of that weight.", "The d shell of Lu is wide enough to take in part of the neighbours' states, so its weight in the filled states and at the Fermi level can be too high.", "r²SCAN puts Lu's filled 4f levels too high, so their centre is too shallow.", "These states are calculated without spin–orbit coupling, which would split Lu 4f.", "The remaining notes are on the crystal's structure and ground state.", "r²SCAN puts the magnetic metals Cr, Fe and Co too low in energy beside many of their compounds, so one that has been made can seem unstable, most of all where that element is among its competing phases.", "r²SCAN can give a metal moments that are too large, or that the real one lacks, and can choose the wrong order."], "values": {"filled_shells": {"Lu 5d": {"electrons_per_atom": 2.3, "centre_eV": -3.04, "lower_mark_eV": -8.0, "upper_mark_eV": -0.7}, "Lu 4f": {"electrons_per_atom": 14.0, "centre_eV": -4.12, "lower_mark_eV": -4.3, "upper_mark_eV": -4.0}, "Co 3d": {"electrons_per_atom": 7.8, "centre_eV": -2.15, "lower_mark_eV": -4.5, "upper_mark_eV": -0.7}, "B 2p": {"electrons_per_atom": 2.6, "centre_eV": -4.06, "lower_mark_eV": -6.7, "upper_mark_eV": -1.5}}, "states_at_the_fermi_level_per_eV_per_atom": 0.35, "mean_states_per_eV_per_atom_in_ranges_from_the_fermi_level": {"−1.5 to 0 eV": 1.2, "−0.3 to 0 eV": 0.51, "0 to 0.3 eV": 0.22, "0 to 1.5 eV": 0.45}, "shares_at_the_fermi_level_percent": {"Co 3d": 65, "B 2p": 18, "Lu 5d": 9, "the rest": 8}, "states_at_the_fermi_level_per_eV_per_atom_of_its_element": {"Lu 5d": 0.19, "Lu 4f": 0.007, "Co 3d": 0.45, "B 2p": 0.19}}, "structure": {"cell": {"a": 4.972, "c": 2.929}, "sites": [["Lu", "1a", 0, 0, 0], ["Co", "3g", 0.5, 0, 0.5], ["B", "2c", "1/3", "2/3", 0]], "relaxed_in": "r²SCAN", "starting_structure": "a measured one from the Crystallography Open Database"}, "ground_state": {"method": "r²SCAN", "program": "our DFT code", "energy_above_hull_meV_per_atom": 7, "magnetic_order": "ferrimagnetic", "kind_of_order_is_decided_in_this_method": false}, "notes_on_the_results": {"notes": ["Within 1.5 eV of the Fermi level the density of states, per eV and atom and averaged over about 0.1 eV, is highest (1.96) at −1.35 eV. It stays above half of that from −1.78 to −0.63 eV, which reaches beyond those 1.5 eV. Within 1.5 eV of the Fermi level it is lowest (0.19) at +0.25 eV."]}, "run_times": {"this_property": ["Our DFT code, r²SCAN single point with density of states (6 atoms, 768 k-points, 4,950-point k-mesh for the density of states, spin-polarised): 38 s on 16 vCPUs (AMD EPYC)."]}}